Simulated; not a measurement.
{"formula": "TlIn4S5Br", "space_group": "P2_1/m", "property": "relaxed structure and formation energy", "method": {"name": "r²SCAN", "program": "our DFT code", "known_error": "On compounds other than oxides and halides in our tests, it missed measured formation enthalpies by 0.06 eV per atom and volumes by 1.6% on average. Its competing phases and elements may have used any of our builds. Put on one zero, their energies agreed within 0.13 meV per atom in nine of ten, but about one magnetic run in fifty ended in another state."}, "notes": ["A learned potential took the relaxation's first steps, and DFT finished it. No distortion of lower symmetry was looked for, except any that an order of spins or orbitals brings, so the crystal may be unstable against one.", "The values with spin–orbit coupling rest on a further run, with no atom moved. All the others leave it out. In our tests on six compounds, our DFT code and VASP differed by 0.01 eV per atom on average in the coupling's effect on the formation energy.", "The hull is built from a list of measured and predicted phases of these elements, in the same method. Most of those were relaxed by a learned potential and then loosely by DFT, which in a few left the potential's cell as it was.", "Without spin–orbit coupling, which lowers free atoms of Tl, Pb, Bi and Po, the cohesive energy is too high.", "A label such as In1 counts that element's sites, in the structure's order.", "Our list of phases has no other structure of this formula, so none was compared.", "Without spin–orbit coupling, the gap in r²SCAN of a halide of Tl or Pb is typically about 10% too narrow."], "structure": {"cell": {"a": 9.061, "b": 3.966, "c": 15.353, "beta": 93.86}, "sites": [["Tl", "2e", 0.1199, 0.25, 0.1656], ["In", "2e", 0.3687, 0.25, 0.9348], ["In", "2e", 0.4561, 0.25, 0.3589], ["In", "2e", 0.7344, 0.25, 0.2946], ["In", "2e", 0.8434, 0.25, 0.5525], ["S", "2e", 0.1898, 0.25, 0.7964], ["S", "2e", 0.3316, 0.25, 0.5011], ["S", "2e", 0.4663, 0.25, 0.0994], ["S", "2e", 0.7072, 0.25, 0.6973], ["S", "2e", 0.9658, 0.25, 0.4011], ["Br", "2e", 0.8341, 0.25, 0.0069]], "relaxed_in": "r²SCAN", "before_relaxation": {"source": "a guess, made by putting other elements into another crystal's structure, and relaxing or resizing it with learned potentials", "space_group": "P2_1/m", "cell": {"a": 9.066, "b": 3.967, "c": 15.321, "beta": 93.76}, "sites": [["Tl", "2e", 0.1151, 0.25, 0.1647], ["In", "2e", 0.3699, 0.25, 0.9343], ["In", "2e", 0.4525, 0.25, 0.3588], ["In", "2e", 0.7315, 0.25, 0.2954], ["In", "2e", 0.8444, 0.25, 0.5521], ["S", "2e", 0.1912, 0.25, 0.7957], ["S", "2e", 0.33, 0.25, 0.5017], ["S", "2e", 0.4654, 0.25, 0.0999], ["S", "2e", 0.7091, 0.25, 0.6981], ["S", "2e", 0.9658, 0.25, 0.4], ["Br", "2e", 0.8339, 0.25, 0.0067]]}}, "values": {"formation_energy_eV_per_atom": -0.789, "energy_above_hull_meV_per_atom": 0, "cohesive_energy_eV_per_atom": 3.31, "band_gap_eV": 1.68, "gap_is_direct": false, "least_direct_gap_eV": 1.78, "density_g_per_cm3": 5.45, "volume_Å3_per_atom": 25.02, "magnetic_order": "none", "formation_energy_with_spin_orbit_eV_per_atom": -0.772, "band_gap_with_spin_orbit_eV": 1.66, "least_direct_gap_with_spin_orbit_eV": 1.76, "dimensions_of_bonding": 3, "is_polar": false, "nearest_neighbours_Å": {"In–S": 2.52, "In–Br": 2.89, "Tl–S": 3.22}, "neighbours": {"Tl": "5 S (2 at 3.22, 1 at 3.36 and 2 at 3.52 Å) and 3 Br (2 at 3.36 and 1 at 3.43 Å) [1 more S at 3.96 Å]", "In1": "4 S (2 at 2.56, 1 at 2.58 and 1 at 2.62 Å) and 2 Br at 2.89 Å [InS₄Br₂ octahedron, angles 83 to 102°]", "In2 and In3": "3 S at 2.52 to 2.59 Å and 1 In at 2.77 Å [InS₃, with angles of 91, 96, 100 and 102°]", "In4": "6 S (1 at 2.61, 3 at 2.64 and 2 at 2.69 Å) [InS₆ octahedron, angles 84 to 98°]", "S1": "3 In (2 at 2.55 and 1 at 2.58 Å) and 2 Tl at 3.52 Å", "S2": "3 In (1 at 2.52 and 2 at 2.64 Å)", "S3": "3 In (2 at 2.56 and 1 at 2.62 Å) and 1 Tl at 3.36 Å", "S4": "3 In (2 at 2.59 and 1 at 2.61 Å) and 2 Tl at 3.22 Å", "S5": "4 In (1 at 2.57, 1 at 2.64 and 2 at 2.69 Å)", "Br": "2 In at 2.89 Å (87° apart) and 3 Tl (2 at 3.36 and 1 at 3.43 Å)"}, "shortest_distances_of_other_pairs_Å": {"Tl–Tl": 3.97}, "lowest_mixture_of_other_formulas": [{"formula": "In2S3", "space_group": "I4_1/amd", "share_of_atoms": 0.455, "formation_energy_eV_per_atom": -0.767, "structure_is_from": "the Materials Project"}, {"formula": "InS", "space_group": "P6_3/mmc", "share_of_atoms": 0.364, "formation_energy_eV_per_atom": -0.707, "structure_is_by_analogy": true}, {"formula": "TlBr", "space_group": "Cmcm", "share_of_atoms": 0.182, "formation_energy_eV_per_atom": -0.975, "structure_is_from": "the Materials Project"}], "energy_above_that_mixture_meV_per_atom": -6}, "notes_on_the_results": {"notes": ["Through its 5 S and 3 Br, Tl shares faces with 2 Tl and 1 In, edges with 2 Tl and 4 In, and corners with 10 In. Through its 3 to 6 S and 0 to 2 Br, each In shares a face with 0 to 1 Tl, edges with 0 to 2 Tl and 0 to 6 In, and corners with 2 to 4 Tl and 2 to 7 In (In–S–In 100 to 130°).", "The formation energy is relative to hcp Tl, tetragonal In, orthorhombic S₈ and solid Br₂.", "The InS in the mixture lies 5 meV per atom below a measured form, which is in space group Pnnm (COD 1540925).", "The relaxed crystal is itself among the listed phases, one built by analogy with a form of TlIn₄S₅Cl.", "No moments survive from a start with parallel spins.", "The band gap is indirect, from a point near k = (0.22, 0, 0.06) to a point near k = (0.22, 0, −0.44). At their nearest, the two edges' k-points lie 0.21 Å⁻¹ apart. The least direct gap lies at a point near k = (0.22, 0.01, −0.26). Here k is in the reciprocal axes of the conventional cell."]}, "run_times": {"relaxation_and_ground_state": ["The learned potential PET-MAD, first guess at the structure, which DFT may not use (22 atoms): 11 s on 4 vCPUs (AMD EPYC).", "Our DFT code, r²SCAN single point, 2 runs (22 atoms): 13 s (12 k-points) and 35 s (16 k-points, spin-polarised) on 4 vCPUs (Intel Xeon).", "Our DFT code, r²SCAN relaxation, 2 runs (22 atoms): 23 s (16 k-points, 8 steps) and 25 s (72 k-points, 2 steps) on 16 vCPUs (Intel Xeon).", "Our DFT code, r²SCAN single point with band energies, 3 runs (22 atoms, 16 k-points): from 12 s (bands at 32 k-points) to 30 s (bands at 69 k-points) on 16 vCPUs (Intel Xeon), summing to 57 s.", "Our DFT code, r²SCAN single point with band energies (22 atoms, 16 k-points, bands at 10 k-points): 33 s on 4 vCPUs (Intel Xeon).", "Our DFT code, r²SCAN+SOC single point with band energies (22 atoms, 12 k-points, bands at 16 k-points): 26 s on 16 vCPUs (Intel Xeon).", "Together these used 41 vCPU-minutes."]}}